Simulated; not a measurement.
{"film": "RuSi", "face": "CsCl-type RuSi(110)", "precursor": "RuH2(PF3)4", "co_reactants": ["SiH3N(CH3)2"], "about": "A calculated cycle of thermal atomic layer deposition (ALD), in growth on one face of the film itself, so it says nothing of nucleation on another material. Its values are calculated, and use a measurement only where they say so. The precursor and the process may never have been tried, and volatility wasn't calculated. * marks an adsorbed species, (g) a gas and (s) a solid. Formulas show which atoms are joined, and no multiple bonds.", "caveat": "In rev-vdW-DF2's tests of this slab with Cl, CO and an adatom, a finer k-mesh than the energies' moved an energy of adsorption by up to 0.03 eV (1.5%), a wider cell (where the site was the same) by 0.02 eV (1.1%), and more held layers by 0.04 eV (2.2%), where the percentages are of those energies' mean size. The film is taken to be this form of the crystal, though it may grow in another, or be amorphous.", "series": ["Thermal ALD on CsCl-type RuSi(110) with SiH3N(CH3)2, in which the metal's precursor changes", "Thermal ALD on CsCl-type RuSi(110) from RuH2(PF3)4, in which the co-reactant changes", "Thermal ALD from RuH2(PF3)4 and SiH3N(CH3)2, in which the film or its face changes"], "conditions": "RuH2(PF3)4 at 10 Pa for 2 s, then SiH3N(CH3)2 at 100 Pa for 10 s, each followed by 5 s in vacuum.", "method": {"slab": "The slab was cut from the crystal at rev-vdW-DF2's lattice (a = 2.931 Å), and is 6.3 Å thick, with its lowest 50% of atoms held and Ru and Si outermost. In rev-vdW-DF2 it had the lowest surface energy of 8 endings of 5 low-index faces that aren't polar, each in its smallest cell, at chemical potentials midway between those of the film's equilibria with its two neighbouring solids.", "dft": "Plane-wave PAW DFT in our DFT code. Each adsorbed fragment and each step was calculated alone on a slab about 11 to 14 Å wide. Learned potentials proposed poses and paths, and rev-vdW-DF2 gave the structures and the adsorbates' harmonic vibrations. r²SCAN+rVV10, optB88-vdW and RPBE are single points on those. optB88-vdW is close kin to rev-vdW-DF2, so their agreement shows little. RPBE has no dispersion, and can leave a molecule unbound on those structures, which acts as a false barrier to its landing, so its kinetics means little for bulky precursors.", "network": "The steps were listed by rule: the loss of each ligand, the scissions of small fragments, chosen transfers of H and of ligands, and the ways to volatile products. A step outside that list may be faster. A metal complex or silane that any of our cycles doses is taken only in the pose in which it lands, even where a step makes it on the face. Some have a form that is lower by 0.2 to about 2 eV, so such a step can be far too slow. A larger ligand breaks down only by the one or two routes that a rough search with the learned potential PET-MAD found easiest, and takes H in one order. That choice matters: for one Ru precursor, adding other cycles' carbon fragments cut the growth 7 to 600 times, and the precursor's own deposition thousands of times.", "rates": "Harmonic transition-state theory, on the adsorbates' own modes less a saddle's lowest, with those under 50 cm⁻¹ raised to that, and ideal gases with their full entropy. There's no tunnelling, and equivalent paths count once. Diffusion and a molecule's landing in its adsorbed state are assumed to have no barrier. An atom joins or leaves a solid, with no barrier, as a bare adatom. On a flat face a lone one usually lies well above the solid, so the last ligand may leave more easily at a real step or island. A metal atom can also do so with one of the face's O, as at a kink, and in a further run with one halogen. Either can give etching, which may or may not be real. Where DFT's layers of a compound film's own elements, or of Al or Zn, gather into islands, atoms also pass straight between those and the solids, which can speed etching as well as growth, though a step's values are a lone adatom's. Other atoms first have to leave theirs.", "simulation": "Our own mean-field rate equations, with 15 sites a nm² and nothing fitted to measurements, ran from the clean face for up to 100 cycles. Residues can go on building up for thousands, so even a growth that isn't marked as still changing may later fall, or stop. By-products never return, one with a metal, Si or B but no C or H leaves no faster than its vapour pressure in that functional allows (where it isn't also a reactant, and the calculated solids and 100 Pa of O2 can make it up; RPBE's is often many powers of ten above the others', and can give false etching), and the face keeps its structure. In a cycle, residues stay on top and block the face, and a solid that their chemical potentials favour is only noted. The precursor was also run by itself, on the steps that all its cycles on this face share, and once more with its metal's carbides, nitrides, oxides and phosphides free to grow and one atomic layer of the film within reach. Any carbon of its own can also become graphite, with no barrier, in a third such run, and in no other. In those three its own O, and its N except on a nitride, are crowded as its other fragments are. No other solid has a surface of its own, so the model can miss the growth of an oxide that ends a real window. The cycles ended sooner only where they repeated exactly, or were very slow to integrate. Any others are marked as still changing if their deposit varied by over 5% plus 0.005 atoms a nm² in the last 30, unless they swing. A swing's mean can depend on the time steps. The metal and each calculated compound of the film's two elements can grow, with no barrier to nucleation or to mixing, though a bare metal atom reaches a compound only through its pure solid, and one atomic layer of the earlier film can react in each cycle, or in the whole of a reactant's run by itself. Many windows rest on that depth. Si or B that nothing takes up stays adsorbed, so its dose limits itself by assumption. Bare foreign adatoms that are under 1e-20 a site name no solid, unless the face also holds islands of them, or bare carbon chains.", "crowding": "A fragment's binding weakens as in DFT's layers of it, or of one with the same two or more atoms other than H, and steeply beyond the densest, which a small cell can make too sharp for a large ligand. Any other, and NH3, is raised by the layer's spreading pressure times its van der Waals footprint, and if it's volatile by at most its binding. Any attraction in DFT's layers is left out, unless single atoms gather into islands. A gas with a calculated vapour pressure counts as volatile above 1e-4 Pa, a sharp switch that can itself start or stop the growth. Only this cycle's own layers lend their curves, so another cycle on this face may crowd the same fragment differently. A molecule that may lie on top of the layer takes almost no room, so one that evaporates slowly can pile up past a layer. A metal complex's saddle is raised as its reactants are, and any other by the mean of its two sides. There are no hydrogen bonds between unlike species, so NH3 and H2O are hindered too much. In 5678 of our rev-vdW-DF2 calculations of a fragment or a saddle in a layer of another, made after this rule was chosen, the mean rise was 0.52 eV, and 0.80 eV by this rule, whose mean error was 0.50 eV (77% of the rises' mean size). 40% of those layers were of O, CO, Cl or F, and 75% on pure metals. A full layer can jam, since a step's products need their whole size in it, which can give a false lack of growth. Growth can be very sensitive to those sizes: making one residue 7% smaller cut one cycle's a hundredfold, and giving fragments that differ only in H their own sizes, in place of one, moved some onsets by over 200 K, in several functionals alike. The model also assumes that H crowds only H, that bare metal atoms crowd only each other, that a co-reactant's own O, N, halogen, Si, B, Al or Zn species crowd only each other (but for O beside a halide or oxide precursor), and that all the rest crowd each other. In DFT's layers those groups do crowd each other. The assumption stands in for a real layer's defects and for reactions on top of it, so the groups' amounts can add up to more than a real face holds. One further run has a single group. Where a layer was calculated in two cells, and its lone fragment binds more strongly in the wider one than in the narrower, that gain is left out, as is any smaller repulsion."}, "checks_against_measurements": ["This model missed our pass mark against published processes (70% of each outcome right, and temperatures within 50 K, better than guessing their median and 75% in order). So did an earlier version, whose cases guided its changes. It ran at its own doses, on flat faces, and is fitted to no case, but wasn't built blind to any. Growth counted, self-limited or not, at any temperature that the paper tried, unless one foreign solid stayed favoured. The figures are rev-vdW-DF2's. Its new cases are too few for a pass. Of 6 processes that grew the metal, it grew it in 3, but all of those are just old cases with one more dose. In 6 that grew an oxide or a nitride, it grew no metal, but nothing else either. For 7 precursors, its temperatures of decomposition were a mean 219 K from the published ones (42% of the absolute temperature; +162 K with its sign), or 120 K (23%; +40 K) if their carbon can become graphite, against 85 K for guessing their median. Many of the published ones are only upper bounds, and one is disputed. On the old cases, which are no test of the changes, it grew the metal in 19 of the 24 that did (RPBE in 4, and rev-vdW-DF2 in 2 if every adsorbate crowds every other), and wrongly in 3 of the 11 that didn't. It was off by 78 K (16%; +58 K) in 18 lowest reported temperatures of growth, against 47 K for guessing, and by 267 K (50%; +255 K) in 8 of decomposition, or 126 K (24%; +37 K) with graphite, against 86 K. Temperatures outside 50 to 650 °C count as those ends, and without graphite 9 of the 15 precursors didn't decompose below 650 °C. Most of the processes that grew the metal burn the ligands of Ru, Rh or Ir, and none confirms the model's growth from a chloride, or of a silicide or an aluminide.", "Against the tabulated enthalpies of 26 whole reactions of 12 precursors (halides, carbonyls and RuO₄), for each molecule of precursor, the mean absolute error was 1.57 eV (47% of the mean size) in rev-vdW-DF2, 1.59 (47%) in r²SCAN+rVV10, 1.94 (57%) in optB88-vdW and 1.76 (52%) in RPBE. Every one was too far uphill in every method, so the methods' spread doesn't show this error. VASP repeated three of them in all but RPBE, and was a further 0.05 to 0.36 eV uphill (2% to 13% of the error). In rev-vdW-DF2, 93 differences between them of over 0.3 eV (5.1 on average) were 15% off, and 95% had the right sign. So rev-vdW-DF2 missed our pass mark (0.5 eV and 15%). For 3 that burn two precursors' ligands, the mean absolute error was 5.53 eV (8.9% of the mean size) in rev-vdW-DF2, 4.46 (7.1%) in r²SCAN+rVV10, 5.67 (9.1%) in optB88-vdW and 4.88 (7.8%) in RPBE. So rev-vdW-DF2 missed our pass mark (the same).", "Against 15 barriers of small molecules on Ru, Rh, Ir and NiAl, derived from measurements (three are those of functionals that match molecular beams, one of them RPBE), the mean absolute error was 0.41 eV (46% of the mean size) in rev-vdW-DF2, 0.50 (55%) in r²SCAN+rVV10, 0.35 (39%) in optB88-vdW and 0.16 (18%) in RPBE. On average rev-vdW-DF2 put the 7 from the gas 0.56 eV (77%) too low, the 5 splittings on the surface 0.29 eV (31%) too low and the 3 recombinations 0.28 eV (22%) too high. In rev-vdW-DF2, 29 differences between them of over 0.2 eV (0.87 on average) were 58% off, and 86% had the right sign. So rev-vdW-DF2 missed our pass mark (0.2 eV and 25%, with differences under 50% off and 85% right in sign). RPBE met it. Trends between faces are barely tested. No measured case had a halogen, a precursor or a large ligand, or was on Mo or a silicide.", "Against 9 binding energies of H, O and small molecules on Ru, Rh and Ir, derived from measurements, the mean absolute error was 0.33 eV (29% of the mean size) in rev-vdW-DF2, 0.49 (43%) in r²SCAN+rVV10, 0.33 (29%) in optB88-vdW and 0.29 (25%) in RPBE. In rev-vdW-DF2, all of them were too strong. RPBE's error is mostly that of NH₃ and two alkanes, which it binds too weakly or not at all. In rev-vdW-DF2, 7 differences between them of over 0.2 eV (0.61 on average) were 25% off, and 100% had the right sign. So rev-vdW-DF2 missed our pass mark (0.2 eV and 25%, with differences under 50% off and 85% right in sign). Trends between faces are barely tested. No measured case had a halogen, a precursor or a large ligand, or was on Mo or a compound."], "this_network": {"fragments": 89, "steps": {"with a saddle": 129, "with no saddle on their lowest proposed path": 3, "with an estimated top": 5, "dropped, since a fragment of theirs falls apart by itself": 1}, "layers": 19}, "how_steps_are_given": "Each functional's list is the reaction energy and the barrier (electronic, in eV), and log10 of the rate constant per second at 200, 300 and 400 °C. All are for the bare face, and count from reactants that lie apart, so crowding changes them. A rate is the constant times each reactant's coverage, and a landing's is for one site at its dose's pressure. The bonds and the prefactor are rev-vdW-DF2's, and the prefactor goes with the electronic barrier at 300 °C. The lists of fastest steps rank only scissions, chosen transfers and desorption, and not additions or most other reverse steps, which may be faster.", "cycle": {"simulation": "rev-vdW-DF2's at 350 °C", "outcome": "self-limited growth, off the film's composition; the precursor by itself deposits more if its residues can form Ru2P", "its last cycle's balance for each Ru atom, to two figures, without traces but with side reactions, which an endless supply of gas can make huge": "RuH2(PF3)4(g) + 1.5 SiH3N(CH3)2(g) → 0.5 Ru2Si3(s) + 4 PF3(g) + 1.3 CH3NCH2(g) + 0.1 C2H2(g) + 0.2 HCN(g) + 4.3 H2(g)", "route": "One closed route along that cycle's net flows, for one unit of Ru2Si3. Others run beside it, so its net reaction needn't be the balance.", "net": {"reaction": "2 RuH2(PF3)4(g) + 3 SiH3N(CH3)2(g) → Ru2Si3(s) + 8 PF3(g) + 3 CH3NCH2(g) + 8 H2(g)", "electronic energy, and free energy at 200, 300 and 400 °C with each gas at 1 bar, in eV": {"rev-vdW-DF2": [5.11, -5.36, -7.27, -9.17], "r²SCAN+rVV10": [7.61, -2.86, -4.77, -6.67], "optB88-vdW": [5.51, -4.96, -6.87, -8.77], "RPBE": [3.91, -6.56, -8.47, -10.37]}, "agreement": "The functionals agree on the sign at 300 °C, where they differ by up to 3.70 eV, or 54% of its mean size.", "by_other_methods": {"about": "Enthalpy at 298 K, partly from measurement. The gases and the solid's free atoms are in each method, in Gaussians, with rev-vdW-DF2's vibrations. The atoms condense by their elements' measured enthalpies of sublimation (CRC Handbook, 2000), and a compound forms from its elements in rev-vdW-DF2. It has no spin–orbit coupling, whose lowering of a heavy atom would put deposition further downhill. No rate or simulation uses it. Against the tabulated enthalpies of 12 reductions of gaseous halides and oxides by H₂, the mean absolute error was 0.46 eV (20% of the mean size) in ωB97M-V, 0.55 (23%) in ωB97M(2) and 0.35 (15%) in CCSD(T). So ωB97M-V missed our pass mark (0.5 eV and 15%). On the 26 reactions by which the slabs' methods were checked, the mean absolute error was 0.72 eV (21% of the mean size) in ωB97M-V, 0.85 (25%) in ωB97M(2) and 0.32 (9.4%) in CCSD(T). On the 3 that burn ligands, the mean absolute error was 1.68 eV (2.7% of the mean size) in ωB97M-V, 1.68 (2.7%) in ωB97M(2) and 0.32 (2.1%) in CCSD(T) (on the 1 that gave a value). No scored case had Rh or Ir.", "enthalpy_at_25_°C_eV": {"CCSD(T)": 4.84, "ωB97M-V": 4.62, "ωB97M(2)": 5.81}}}, "doses": [{"dose": "RuH2(PF3)4", "sum": "2 RuH2(PF3)4(g) + 3 Si* → Ru2Si3(s) + 8 PF3(g) + 2 H2(g)", "steps": [{"step": "RuH2(PF3)4(g) → RuH2(PF3)4*", "times": "2", "rev-vdW-DF2": [-0.84, 0.0, 3.6, 3.5, 3.5], "r²SCAN+rVV10": [-1.14, 0.0, 3.6, 3.5, 3.5], "optB88-vdW": [-0.97, 0.0, 3.6, 3.5, 3.5], "RPBE": [0.96, 0.96, -12.5, -10.6, -9.2]}, {"step": "RuH2(PF3)4* → RuH2(PF3)3* + PF3*", "times": "2", "rev-vdW-DF2": [-2.18, 0.16, 11.4, 11.7, 11.9], "r²SCAN+rVV10": [-2.22, 0.23, 10.7, 11.1, 11.4], "optB88-vdW": [-2.11, 0.16, 11.4, 11.7, 11.9], "RPBE": [-2.24, 0.25, 10.4, 10.9, 11.2], "bonds_at_the_saddle": "Ru–P 2.96 Å", "log10_prefactor": 13.1}, {"step": "RuH2(PF3)3* → RuH(PF3)3* + H*", "times": "2", "rev-vdW-DF2": [-0.28, 0.36, 9.7, 10.3, 10.8], "r²SCAN+rVV10": [-0.41, 0.3, 10.3, 10.8, 11.2], "optB88-vdW": [-0.23, 0.41, 9.1, 9.9, 10.4], "RPBE": [-0.09, 0.48, 8.3, 9.2, 9.8], "bonds_at_the_saddle": "Ru–H 2.24 Å", "log10_prefactor": 13.4}, {"step": "RuH(PF3)3* → Ru(PF3)3* + H*", "times": "2", "rev-vdW-DF2": [0.12, 3.3, 5.2, 6.5], "r²SCAN+rVV10": [0.11, 1.09, 3.0, 4.9, 6.3], "optB88-vdW": [0.12, 1.08, 3.1, 5.0, 6.4], "RPBE": [0.11, 1.0, 4.0, 5.7, 7.0], "bonds_at_the_saddle": "Ru–H 4.34 Å", "log10_prefactor": 14.5}, {"step": "Ru(PF3)3* → Ru(PF3)2* + PF3*", "times": "2", "rev-vdW-DF2": [0.07, 0.92, 2.8, 4.5, 5.7], "r²SCAN+rVV10": [0.14, 1.13, 0.6, 2.7, 4.1], "optB88-vdW": [0.09, 0.87, 3.3, 4.9, 6.1], "RPBE": [0.04, 1.04, 1.5, 3.4, 4.8], "bonds_at_the_saddle": "Ru–P 2.49 Å", "log10_prefactor": 12.6}, {"step": "Ru(PF3)2* → Ru(PF3)* + PF3*", "times": "2", "rev-vdW-DF2": [0.31, -0.7, 1.7, 3.3], "r²SCAN+rVV10": [0.34, 1.45, -2.7, 0.0, 1.9], "optB88-vdW": [0.34, -0.4, 1.9, 3.5], "RPBE": [0.26, 1.26, -0.6, 1.8, 3.4], "bonds_at_the_saddle": "Ru–F 3.44 Å", "log10_prefactor": 12.8}, {"step": "Ru(PF3)* → Ru* + PF3*", "times": "2", "rev-vdW-DF2": [0.12, 1.0, 1.3, 3.2, 4.5], "r²SCAN+rVV10": [-0.06, 0.88, 2.6, 4.2, 5.4], "optB88-vdW": [0.14, 0.91, 2.2, 3.9, 5.1], "RPBE": [0.18, 1.32, -2.2, 0.3, 2.0], "bonds_at_the_saddle": "Ru–P 3.15 Å", "log10_prefactor": 11.9}, {"step": "PF3* → PF3(g)", "times": "8", "rev-vdW-DF2": [1.55, 1.55, 1.0, 3.7, 5.5], "r²SCAN+rVV10": [1.89, 1.89, -2.5, 0.8, 3.1], "optB88-vdW": [1.53, 1.53, 1.3, 3.9, 5.7], "RPBE": [0.98, 0.98, 7.2, 8.8, 9.9], "log10_prefactor": 17.4}, {"step": "2 H* → H2*", "times": "2", "rev-vdW-DF2": [0.1, 0.2, 10.9, 11.2, 11.5], "r²SCAN+rVV10": [0.07, 0.17, 11.2, 11.5, 11.7], "optB88-vdW": [0.12, 0.24, 10.4, 10.8, 11.2], "RPBE": [0.05, 0.16, 11.3, 11.6, 11.8], "bonds_at_the_saddle": "H–H 1.32 Å", "log10_prefactor": 12.9}, {"step": "H2* → H2(g)", "times": "2", "rev-vdW-DF2": [0.35, 0.35, 11.5, 12.1, 12.4], "r²SCAN+rVV10": [0.48, 0.48, 10.1, 10.9, 11.4], "optB88-vdW": [0.26, 0.26, 12.5, 12.8, 13.1], "RPBE": [0.13, 0.13, 13.0, 13.1, 13.1], "log10_prefactor": 15.1}, {"step": "Ru* → Ru(s)", "times": "2", "reaction_energy_eV": {"rev-vdW-DF2": -1.86, "r²SCAN+rVV10": -1.65, "optB88-vdW": -1.77, "RPBE": -1.63}}, {"step": "2/3 Ru(s) + Si* → 1/3 Ru2Si3(s)", "times": "3", "reaction_energy_eV": {"rev-vdW-DF2": -1.12, "r²SCAN+rVV10": -1.31, "optB88-vdW": -1.09, "RPBE": -1.26}}]}, {"dose": "SiH3N(CH3)2", "sum": "3 SiH3N(CH3)2(g) → 3 CH3NCH2(g) + 6 H2(g) + 3 Si*", "steps": [{"step": "SiH3N(CH3)2(g) → SiH3N(CH3)2*", "times": "3", "rev-vdW-DF2": [-2.11, 0.0, 5.0, 4.9, 4.9], "r²SCAN+rVV10": [-2.32, 0.0, 5.0, 4.9, 4.9], "optB88-vdW": [-1.94, 0.0, 5.0, 4.9, 4.9], "RPBE": [-0.89, 0.0, 5.0, 4.9, 4.9]}, {"step": "SiH3N(CH3)2* → SiH2N(CH3)2* + H*, with no saddle by assumption", "times": "3", "note": "Many starts of SiH3N(CH3)2* fell apart as they relaxed on the learned potential PET-MAD, so the simulation lets it split and rejoin with no saddle, beside any path that has one. DFT didn't test that.", "reaction_energy_eV": {"rev-vdW-DF2": -0.07, "r²SCAN+rVV10": -0.03, "optB88-vdW": -0.1, "RPBE": -0.06}}, {"step": "SiH2N(CH3)2* → SiHN(CH3)2* + H*", "times": "3", "rev-vdW-DF2": [0.17, 0.48, 9.1, 9.9, 10.5], "r²SCAN+rVV10": [0.23, 0.59, 8.0, 9.0, 9.7], "optB88-vdW": [0.16, 0.49, 9.0, 9.9, 10.5], "RPBE": [0.18, 0.51, 8.8, 9.7, 10.3], "bonds_at_the_saddle": "Si–H 3.47 Å", "log10_prefactor": 14.2}, {"step": "SiHN(CH3)2* → SiN(CH3)2* + H*", "times": "3", "rev-vdW-DF2": [0.06, 0.4, 11.3, 11.9, 12.4], "r²SCAN+rVV10": [-0.03, 0.36, 11.7, 12.3, 12.7], "optB88-vdW": [0.17, 0.53, 9.9, 10.8, 11.4], "RPBE": [-0.24, 0.12, 13.0, 13.1, 13.1], "bonds_at_the_saddle": "Si–H 3.39 Å", "log10_prefactor": 15.4}, {"step": "SiN(CH3)2* → N(CH3)2* + Si*", "times": "3", "rev-vdW-DF2": [1.07, 1.23, -0.7, 1.5, 3.1], "r²SCAN+rVV10": [1.48, -3.3, -0.6, 1.3], "optB88-vdW": [1.01, 1.1, 0.7, 2.7, 4.1], "RPBE": [1.55, 1.55, -4.1, -1.2, 0.8], "bonds_at_the_saddle": "N–Si 2.65 Å", "log10_prefactor": 12.4}, {"step": "N(CH3)2* → CH3NCH2* + H*", "times": "3", "rev-vdW-DF2": [0.12, 0.7, 6.3, 7.4, 8.2], "r²SCAN+rVV10": [0.13, 0.69, 6.5, 7.6, 8.3], "optB88-vdW": [0.24, 0.87, 4.6, 6.0, 7.0], "RPBE": [0.3, 0.89, 4.4, 5.8, 6.9], "bonds_at_the_saddle": "C–H 1.55 Å", "log10_prefactor": 13.6}, {"step": "CH3NCH2* → CH3NCH2(g)", "times": "3", "rev-vdW-DF2": [5.5, 7.7, 9.2], "r²SCAN+rVV10": [1.37, 1.37, 4.4, 6.8, 8.4], "optB88-vdW": [1.24, 1.24, 5.9, 8.0, 9.4], "RPBE": [0.24, 0.24, 13.0, 13.1, 13.1], "log10_prefactor": 18.8}, {"step": "2 H* → H2*", "times": "6", "values": "as above"}, {"step": "H2* → H2(g)", "times": "6", "values": "as above"}]}]}, "competing_reactions": {"fastest_steps_of_each_reactant_and_ligand": {"RuH2(PF3)4*": [{"step": "RuH2(PF3)4* → RuH2(PF3)3* + PF3*", "values": "as above"}, {"step": "RuH2(PF3)4* → RuH2(PF3)4(g)", "rev-vdW-DF2": [0.84, 0.84, 10.0, 11.5, 12.5], "r²SCAN+rVV10": [1.14, 1.14, 6.7, 8.8, 10.2], "optB88-vdW": [0.97, 0.97, 8.6, 10.3, 11.5], "RPBE": [-0.96, 0.0, 13.0, 13.1, 13.1], "log10_prefactor": 18.8}, {"step": "RuH2(PF3)4* → RuH(PF3)4* + H*", "rev-vdW-DF2": [-0.16, 0.25, 10.2, 10.6, 11.0], "r²SCAN+rVV10": [-0.18, 0.26, 10.0, 10.5, 10.9], "optB88-vdW": [-0.15, 0.28, 9.8, 10.4, 10.7], "RPBE": [-0.06, 0.34, 9.1, 9.8, 10.2], "bonds_at_the_saddle": "Ru–H 2.68 Å", "log10_prefactor": 12.8}], "SiH3N(CH3)2*": [{"step": "SiH3N(CH3)2* → SiH2N(CH3)2* + H*, with no saddle by assumption", "values": "as above"}, {"step": "SiH3N(CH3)2* → SiH2N(CH3)2* + H*", "rev-vdW-DF2": [-0.07, 0.13, 12.0, 12.2, 12.3], "r²SCAN+rVV10": [-0.03, 0.17, 11.6, 11.9, 12.1], "optB88-vdW": [-0.1, 0.11, 12.3, 12.4, 12.5], "RPBE": [-0.06, 0.16, 11.8, 12.0, 12.1], "bonds_at_the_saddle": "Si–H 2.74 Å", "log10_prefactor": 13.4}, {"step": "SiH3N(CH3)2* → N(CH3)2* + SiH3*", "rev-vdW-DF2": [0.64, 1.11, 2.0, 4.0, 5.4], "r²SCAN+rVV10": [0.72, 1.15, 1.6, 3.6, 5.1], "optB88-vdW": [0.55, 1.02, 2.9, 4.8, 6.0], "RPBE": [0.62, 1.11, 2.0, 4.0, 5.4], "bonds_at_the_saddle": "N–Si 3.60 Å", "log10_prefactor": 13.7}, {"step": "SiH3N(CH3)2* → SiH3N(CH3)2(g)", "rev-vdW-DF2": [2.11, 2.11, -3.1, 0.7, 3.4], "r²SCAN+rVV10": [2.32, 2.32, -5.4, -1.2, 1.8], "optB88-vdW": [1.94, 1.94, -1.3, 2.2, 4.6], "RPBE": [0.89, 0.89, 10.0, 11.5, 12.5], "log10_prefactor": 19.3}], "PF3*": [{"step": "PF3* → PF3(g)", "values": "as above"}, {"step": "PF3* → PF2* + F*", "rev-vdW-DF2": [0.01, 1.15, 0.7, 2.8, 4.3], "r²SCAN+rVV10": [0.16, 1.37, -1.5, 1.0, 2.7], "optB88-vdW": [-0.08, 1.08, 1.5, 3.5, 4.9], "RPBE": [0.04, 1.24, -0.2, 2.1, 3.7], "log10_prefactor": 13.0}]}, "the_precursor_alone": {"about": "One dose and purge of the precursor on the clean face at 400 °C, in rev-vdW-DF2's simulation.", "gases_given_off_less_taken_up_per_nm2": {"PF3(g)": 390, "RuH2(PF3)4(g)": -99, "H2(g)": 98, "SiHF3(g)": 2.1, "SiF4(g)": 2.1, "SiF2(g)": 0.015}, "left_on_each_nm2": {"P*": 4.8}, "one_of_its_routes": "RuH2(PF3)4(g) → Ru(s) + 4 PF3(g) + H2(g)", "steps": [{"step": "RuH2(PF3)4(g) → RuH2(PF3)4*", "values": "as above"}, {"step": "RuH2(PF3)4* → RuH2(PF3)3* + PF3*", "values": "as above"}, {"step": "RuH2(PF3)3* → RuH(PF3)3* + H*", "values": "as above"}, {"step": "RuH(PF3)3* → Ru(PF3)3* + H*", "values": "as above"}, {"step": "Ru(PF3)3* → Ru(PF3)2* + PF3*", "values": "as above"}, {"step": "Ru(PF3)2* → Ru(PF3)* + PF3*", "values": "as above"}, {"step": "Ru(PF3)* → Ru* + PF3*", "values": "as above"}, {"step": "PF3* → PF3(g)", "times": "4", "values": "as above"}, {"step": "2 H* → H2*", "values": "as above"}, {"step": "H2* → H2(g)", "values": "as above"}, {"step": "Ru* → Ru(s)", "values": "as above"}]}, "by_thermodynamics": {"about": "Each reactant's most favourable overall reaction by itself or with the film, whatever its rate, among the calculated solids and this network's gases, by rev-vdW-DF2's free energy at 300 °C.", "RuH2(PF3)4": {"reaction": "3 RuSi(s) + RuH2(PF3)4(g) → 4 RuP(s) + 3 SiF4(g) + H2(g)", "electronic energy, and free energy at 200, 300 and 400 °C with each gas at 1 bar, in eV": {"rev-vdW-DF2": [-8.79, -10.88, -11.28, -11.67], "r²SCAN+rVV10": [-8.93, -11.02, -11.42, -11.82], "optB88-vdW": [-9.21, -11.3, -11.7, -12.09], "RPBE": [-8.19, -10.28, -10.68, -11.07]}, "agreement": "The functionals agree on the sign at 300 °C, where they differ by up to 1.02 eV, or 9% of its mean size."}, "SiH3N(CH3)2": {"reaction": "1/2 RuSi(s) + SiH3N(CH3)2(g) → 1/4 Ru2Si3(s) + 1/4 Si3N4(s) + 1/2 H2(g) + 2 CH4(g)", "electronic energy, and free energy at 200, 300 and 400 °C with each gas at 1 bar, in eV": {"rev-vdW-DF2": [-3.24, -3.9, -4.04, -4.17], "r²SCAN+rVV10": [-3.5, -4.17, -4.3, -4.44], "optB88-vdW": [-3.28, -3.95, -4.08, -4.22], "RPBE": [-3.0, -3.67, -3.81, -3.94]}, "agreement": "The functionals agree on the sign at 300 °C, where they differ by up to 0.49 eV, or 12% of its mean size."}}, "decomposition_in_the_gas": {"method": "Single points in Gaussian bases in our DFT code, on PBE0-D3(BJ) structures, for the single steps that a search with the learned potential OrbMol-v2 found likeliest. Saddles have transition-state theory's rates, and bonds that break without one a ceiling, from rejoining at every collision. The rates are for 10 Pa of the vapour in 100 Pa of N2, and are forward ones alone, so less is lost where the products rejoin. Surfaces, chains and routes of several steps aren't counted, and can be far faster. Against 5 measured rates of silanes' and aluminium alkyls' eliminations at high pressure, the rates were off by a mean factor of 18.1 in ωB97M-V, 19.8 in PBE0-D3(BJ) and 86.0 in r²SCAN-D4. As free-energy barriers, in ωB97M-V, 8 differences between them of over 0.2 eV (0.68 on average) were 29% off, and 100% had the right sign. So ωB97M-V missed our pass mark (tenfold, with differences under 50% off and 85% right in sign). No transition metal's rate was checked, nor the slowing at low pressure. These rates aren't in the simulation.", "RuH2(PF3)4": {"fastest_at_400_°C": "RuH2(PF3)4 → RuH2(PF3)3 + PF3", "log10 of a ceiling on the calculated channels' forward rate per second at 200, 300 and 400 °C": {"ωB97M-V": [-0.7, 2.8, 5.2], "PBE0-D3(BJ)": [-0.5, 2.6, 4.9], "r²SCAN-D4": [-0.1, 2.9, 5.0], "ωB97M(2)": [-1.4, 1.9, 4.3], "CCSD(T)": [-1.1, 2.2, 4.7]}}, "SiH3N(CH3)2": {"fastest_at_400_°C": "SiH3N(CH3)2 → SiHN(CH3)2 + H2", "log10 of the calculated channels' forward rate per second at 200, 300 and 400 °C": {"ωB97M-V": [-14.8, -9.8, -6.3], "PBE0-D3(BJ)": [-13.4, -8.7, -5.3], "r²SCAN-D4": [-12.9, -8.3, -4.9], "ωB97M(2)": [-15.8, -10.6, -7.0], "CCSD(T)": [-15.0, -10.0, -6.5]}}}}, "simulated_growth": {"about": "Simulated every 25 °C. Growth is the metal's atoms a nm² in the last cycle, and counts from 0.15. It's unlimited, as in chemical vapour deposition, if it's over 30 or if a dose of the precursor by itself still deposits over a quarter as much after 200 to 1,900 s of it, on the shared steps, which lack any traps or routes that this cycle's add. That deposit may then still be changing, by tenfold or more. What one reactant deposits otherwise is named at about that share, and etching is a net loss of the metal. Such rates assume an endless supply of gas. Self-limited growth needn't be saturated, since the cycle may clear the residues that stop a reactant by itself. A window is where growth is self-limited, the metal's share of the deposit is within 9 at.% of the film's, the precursor doesn't go on depositing with its residues, and no foreign solid is named. One is named only if it's favoured at the end of every dose (in unlimited growth, of the precursor's), among the elements and the incomplete set of compounds, nearly all binary, that were calculated. The face also has to hold over one atom a nm² of each of its foreign elements, even if only in whole ligands, so a solid may be favoured within a window too. Of several, the one that gains most for each of its atoms is named, though another may be more stable. All four functionals put every checked deposition from a halide, a carbonyl or RuO4 too far uphill, by about half of its enthalpy's mean size, so a lack of growth, or etching, may be false even where they agree.", "doubt": "Any metal from the precursor by itself grows at this compound face's rates, though it would soon cover the face, so such growth may be false. Growth counts as self-limited at 300 to 575 °C in rev-vdW-DF2; 275 to 475 °C in optB88-vdW, though it's unlimited at a lower temperature. Only thresholds tell the two apart, so it may still rise in step with the dose.", "rev-vdW-DF2": {"°C": [100, 150, 200, 250, 300, 400], "Ru in a cycle": [0, 0.0068, 0.022, 0.78], "Si in a cycle": [0.0072, 0.01, 0.034, 1.2], "Ru from the precursor alone": [0, 0.11, 0.11], "the same if its residues can form solids": [0, 1.2, 4.0, 11, 20], "still_changing_in_the_last_cycle": "125 and 325 to 650 °C", "earlier_cycles_that_did_grow_where_the_last_doesn't,_if_ten_or_more": {"150 °C": 10}, "at_250_°C_where_the_cycles_give_no_growth": {"most_limiting_step": "Ru(PF3)2* → Ru(PF3)* + PF3*, in the dose and purge of RuH2(PF3)4. Made ten times faster both ways, it raises the growth a few cycles later from 0.12 to 0.59, the most of 31 tried that pile up no residue. Over the last 20 of 200 more cycles the mean growth is 0.58 with that haste, and 0.12 without."}}, "r²SCAN+rVV10": {"°C": [100, 150, 200, 250, 300, 400], "Ru in a cycle": [0, 0, 0.021], "Si in a cycle": [0, 0.0062, 0.032], "Ru from the precursor alone": [0, 0, 0.91], "the same if its residues can form solids": [0, 0], "at_275_°C_where_the_cycles_give_no_growth": {"most_limiting_step": "C2H2* → C2H2(g), in the dose and purge of RuH2(PF3)4. Its barrier on the bare face is 2.08 eV. Made ten times faster both ways, it raises the growth a few cycles later from 0.1 to 0.24, the most of 32 tried that pile up no residue. Over the last 20 of 200 more cycles the mean growth is 0.29 with that haste, and 0.1 without."}}, "optB88-vdW": {"outcomes": {"50 to 225 °C": "no growth of RuSi, with solid C favoured", "250 °C": "unlimited growth, off the film's composition, with solid C favoured", "300 to 475 °C": "self-limited growth, off the film's composition; the precursor by itself deposits more if its residues can form RuP", "500 to 650 °C": "unlimited growth, off the film's composition; the precursor by itself deposits more if its residues can form RuP"}, "°C": [100, 150, 200, 250, 300, 400], "Ru in a cycle": [0.0071, 0.034], "Si in a cycle": [0.011, 0.051, 1.7], "Ru from the precursor alone": [0], "the same if its residues can form solids": [0, 0.44, 4.5, 13], "still_changing_in_the_last_cycle": "125 and 275 to 650 °C", "at_225_°C_where_the_cycles_give_no_growth": {"most_limiting_step": "Ru(PF3)2* → Ru(PF3)* + PF3*, in the dose and purge of RuH2(PF3)4. Made ten times faster both ways, it raises the growth a few cycles later from 0.12 to 0.73, the most of 31 tried that pile up no residue. Over the last 20 of 200 more cycles the mean growth is 0.71 with that haste, and 0.12 without."}}, "RPBE": {"outcomes": {"50 °C": "no growth of RuSi", "75 to 200 °C": "no growth of RuSi, with solid C favoured", "225 to 650 °C": "no growth of RuSi"}, "°C": [100, 150, 200, 250, 300, 400], "Ru in a cycle": [0, 0, 0, 0, 0, 0, 0], "Si in a cycle": [0, 0, 0, 0, 0, 0, 0], "Ru from the precursor alone": [0, 0, 0, 0, 0, 0, 0]}}, "one_simulated_cycle": {"about": "Only the largest amounts are given.", "doses": [{"dose": "RuH2(PF3)4", "gases_given_off_less_taken_up": {"PF3(g)": 4.0, "H2(g)": 0.97, "C2H2(g)": 0.025}, "left_after_its_purge": {"Si*": 13, "P*": 5.5, "C2*": 0.44}, "change_in_solids": {"Ru2Si3(s)": 0.5}}, {"dose": "SiH3N(CH3)2", "gases_given_off_less_taken_up": {"HCN(g)": 0.2, "C2H2(g)": 0.078}, "left_after_its_purge": {"P*": 5.5, "C2*": 0.47}, "change_in_solids": {}}]}, "simulated_window_up_to_400_°C": {"rev-vdW-DF2": "none", "r²SCAN+rVV10": "none", "optB88-vdW": "none", "RPBE": "none", "agreement": "No functional has one.", "rev-vdW-DF2, if every adsorbate crowds every other": "none", "self-limited growth, without the window's other conditions": {"rev-vdW-DF2": "300 to 400 °C", "r²SCAN+rVV10": "none", "optB88-vdW": "275 to 400 °C", "RPBE": "none"}}}